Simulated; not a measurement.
{"formula": "Ba2Nd2Cu2Ti2O11", "space_group": "P4/mmm", "property": "altermagnetism and spin splitting", "method": {"name": "r²SCAN+U (U = 3 eV on Cu and 1.4 eV on Ti)", "program": "our DFT code", "known_error": "Its classing of a given order agreed with a second analysis for all 137 antiferromagnets in our tests, so it is as sure as the calculated order and structure."}, "notes": ["The class leaves out the moments of the 4f electrons that are held in the core, and so holds only while those have no order of their own.", "The remaining notes are on the crystal's structure and ground state.", "Nd is calculated as trivalent, with its 4f electrons held in the core, so their moment and levels are left out. Its PAW file is pslibrary's, regenerated with an added f projector that was set by agreement with VASP.", "In our tests on ten oxides and oxychlorides of divalent Cu, the gap in r²SCAN with a U missed measured ones by 0.4 eV on average, and was from 1.0 too narrow to 0.4 too wide.", "r²SCAN+U can choose the wrong magnetic order, or give one to a crystal that really has none."], "structure": {"cell": {"a": 3.914, "c": 15.818}, "sites": [["Ba", "2g", 0, 0, 0.2671], ["Nd", "1a", 0, 0, 0], ["Nd", "1b", 0, 0, 0.5], ["Cu", "2h", 0.5, 0.5, 0.3914], ["Ti", "2h", 0.5, 0.5, 0.1263], ["O", "1c", 0.5, 0.5, 0], ["O", "2h", 0.5, 0.5, 0.2431], ["O", "4i", 0, 0.5, 0.1132], ["O", "4i", 0, 0.5, 0.4035]], "relaxed_in": "r²SCAN+U (U = 3 eV on Cu and 1.4 eV on Ti)", "starting_structure": "a measured one from the Crystallography Open Database"}, "values": {"is_altermagnet_without_4f_moments": false, "largest_spin_moment_within_a_sphere_without_4f_moments_μB": 0.59}, "ground_state": {"method": "r²SCAN+U", "program": "our DFT code", "energy_above_hull_meV_per_atom": 0, "magnetic_order_without_4f_moments": "antiferromagnetic"}, "notes_on_the_results": {"notes": ["In the calculated order, spins are opposed in all of the Cu–Cu pairs at 3.44 Å and in all at 3.91 Å. The real crystal's pattern can be another.", "It isn't an altermagnet, since a translation takes one spin's atoms to the other's, which makes the two spins' bands the same at every k-point. None of the orders that were searched is one."]}}